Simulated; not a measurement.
{"material": "amorphous Ta₆₇Ge₂₄Ba₉ oxide", "family": "optical oxide films and glasses", "design": {"base": "Ta", "second": "Ge", "second_percent": 24, "third": "Ba", "third_percent": 9, "fourth": null, "fourth_percent": 0}, "nominal_atomic_percent": {"Ba": 2.77, "Ge": 7.4, "O": 69.18, "Ta": 20.65}, "method": "One cell of this glass, which learned potentials quenched from the melt and DFT then relaxed. One cell's values scatter about the glass's. Springs kept the hot anions from pairing. So fast a quench leaves more disorder than a real glass has, and the composition may really crystallise or unmix. VASP then calculated the cells in r²SCAN+rVV10 at one k-point, without spin. A cell counts as relaxed if no force is over 0.15 eV/Å. A learned potential proposes how the ions follow a strain or a field, and directions in which it slides are pinned. That can leave one cell's modulus a fifth too high. The moduli are Voigt's averages, an upper bound. Neighbours are counted within 1.32 times the cation's usual distance to its three nearest anions, and their means are over the cations. The mean bond length averages each kind of bond's median. The formation energy is from the elements' crystals and molecules, whose runs had their own cutoff and k-meshes, with no correction. The electrons' responses are plain r²SCAN's. The spectrum is of independent electrons on a finer mesh, with the empty bands raised by HSE06's shift. Tauc's line is fitted where α is 30,000 to 200,000 per cm, and no gap is given where it ends well below the cells' lowest transitions. The index is at 633 nm, from ε∞ in a finite field, with that spectrum's dispersion.", "check_against_measurements": {"summary": "Against measurements on dense films and bulk glasses of oxides and oxynitrides, this method's mean error, and its root-mean-square error in a change, were: density 1% low and 5% (45 cases); Young's modulus 18% low and 21% (29 cases); index 1% high and 3% (34 cases); dielectric constant κ 3% low and 37% (76 cases); Tauc gap 13% low and 23% (31 cases, and 1 with no value). Over amorphous materials of all sorts, they were 1% high and 2% for 50 bond lengths, and 1% high and 13% for 53 coordination numbers. No formation energy or thermal conductivity was compared.", "properties": {"density": {"bar": "met", "least_change_taken_as_resolved": "12%"}, "Young's modulus": {"bar": "missed, with an error in a change of 21% (23% among films), against a bar of 11% and 64% for predicting no change", "least_change_taken_as_resolved": "26%"}, "refractive index": {"bar": "missed, with an error in a change of 4.1% among films, against a bar of 3.5% and 19% for predicting no change", "least_change_taken_as_resolved": "7%"}, "dielectric constant κ": {"bar": "missed, with an error in a change of 37% (45% among films), against a bar of 15% and 90% for predicting no change", "least_change_taken_as_resolved": "57%"}, "Tauc gap": {"bar": "missed, with an error in a change of 23%, against a bar of 9% and 39% for predicting no change", "least_change_taken_as_resolved": "26%"}, "mean bond length": {"bar": "missed, with an error in a change of 2.7% among films, against a bar of 2% and 22% for predicting no change", "least_change_taken_as_resolved": "4%"}, "mean coordination number": {"bar": "missed, with an error in a change of 13% (15% among films), against a bar of 10% and 69% for predicting no change", "least_change_taken_as_resolved": "17%"}}}, "atoms_in_the_cell": {"Ba": 3, "Ge": 7, "O": 67, "Ta": 20}, "density_g_per_cm3": 6.741, "youngs_modulus_gpa": 84.525, "mean_coordination": 5.767, "mean_bond_length_angstrom": 2.069, "formation_energy_ev_per_atom": -2.783, "static_dielectric_constant": 15.269, "refractive_index": 1.987, "tauc_gap_ev": 4.899, "bulk_modulus_gpa": 64.932, "shear_modulus_gpa": 32.939, "electronic_dielectric_constant": 3.808, "hse06_gap_between_levels_at_gamma_ev": 4.938, "failures": [], "structure_from_the_learned_potential": {"cubic_cell_side_angstrom": 11.288, "positions_angstrom": {"Ba": [[6.78, 10.0, 9.975], [2.217, 7.5, 6.882], [9.999, 10.976, 4.378]], "Ge": [[1.785, 5.712, 3.906], [10.487, 5.202, 7.68], [6.336, 10.336, 5.809], [9.243, 4.649, 1.673], [6.392, 6.852, 5.878], [10.719, 3.04, 10.829], [1.535, 6.783, 0.885]], "O": [[0.71, 6.109, 2.279], [7.216, 5.675, 9.716], [3.481, 5.168, 8.539], [8.905, 8.292, 11.149], [3.201, 5.688, 2.842], [1.988, 2.886, 7.137], [4.704, 0.053, 11.081], [10.253, 3.552, 2.532], [2.963, 9.955, 9.928], [10.418, 6.874, 6.906], [0.344, 2.233, 0.789], [1.274, 0.574, 8.914], [4.766, 3.878, 2.403], [7.678, 2.243, 6.737], [9.769, 5.429, 4.19], [8.203, 7.971, 8.463], [5.42, 1.542, 5.958], [5.535, 6.44, 4.451], [1.046, 4.116, 4.29], [4.918, 8.769, 0.332], [4.773, 10.187, 5.032], [7.459, 0.009, 4.897], [9.474, 8.259, 4.658], [7.998, 6.339, 6.197], [5.722, 6.185, 1.284], [2.866, 7.984, 1.17], [0.311, 7.594, 11.25], [9.591, 4.304, 11.278], [0.124, 1.946, 4.808], [8.727, 2.42, 4.375], [0.715, 6.968, 4.553], [2.668, 5.844, 11.248], [5.997, 2.315, 0.494], [2.469, 0.648, 0.335], [7.576, 4.182, 1.862], [1.261, 9.896, 0.769], [4.896, 7.088, 9.718], [9.31, 3.99, 8.443], [1.51, 0.361, 3.021], [0.997, 9.707, 7.291], [10.365, 11.0, 1.236], [0.6, 3.896, 9.883], [4.049, 10.786, 2.248], [9.356, 6.366, 1.858], [6.0, 1.457, 3.177], [2.552, 0.718, 5.363], [7.087, 10.976, 1.144], [7.43, 1.39, 9.077], [6.938, 8.615, 5.94], [2.284, 9.246, 4.342], [10.532, 8.633, 2.278], [10.383, 4.064, 6.294], [10.193, 6.18, 9.258], [4.96, 4.712, 10.71], [10.622, 9.935, 9.855], [2.955, 2.626, 9.776], [6.113, 3.835, 4.703], [0.96, 5.292, 7.789], [5.461, 6.381, 7.265], [5.679, 3.495, 8.247], [3.491, 3.167, 4.576], [3.057, 5.603, 5.286], [4.366, 0.838, 8.448], [6.409, 10.864, 7.463], [9.651, 9.742, 7.048], [9.904, 1.805, 9.924], [10.214, 0.989, 7.381]], "Ta": [[10.381, 7.055, 3.419], [5.666, 0.683, 1.426], [8.989, 2.165, 8.222], [1.926, 2.485, 5.317], [2.96, 0.72, 9.7], [4.459, 4.83, 4.128], [5.9, 4.157, 1.033], [4.383, 6.867, 0.204], [10.618, 9.172, 0.431], [2.078, 3.969, 8.713], [5.965, 1.616, 7.762], [11.111, 10.689, 8.197], [0.82, 0.493, 1.332], [10.286, 3.558, 4.475], [3.187, 10.71, 4.078], [3.329, 9.88, 0.47], [8.65, 6.882, 9.868], [5.419, 5.296, 8.873], [9.03, 8.021, 6.526], [6.853, 2.106, 4.75]]}}, "structure_relaxed_by_dft": {"cubic_cell_side_angstrom": 11.139, "positions_angstrom": {"Ba": [[6.941, 9.598, 9.7], [2.286, 7.482, 6.908], [9.829, 10.756, 4.263]], "Ge": [[1.699, 5.592, 4.032], [10.487, 5.043, 7.8], [6.205, 10.127, 5.736], [9.222, 4.602, 1.854], [6.235, 6.705, 5.593], [10.616, 3.189, 10.545], [1.748, 6.605, 1.297]], "O": [[0.516, 6.001, 2.463], [7.049, 5.17, 10.108], [3.474, 5.219, 8.314], [9.002, 7.814, 11.075], [2.899, 5.727, 2.683], [2.321, 2.801, 6.76], [4.634, 0.1, 10.718], [10.202, 3.438, 2.646], [2.748, 9.833, 9.746], [10.185, 6.611, 6.911], [0.431, 2.378, 0.604], [1.066, 0.578, 8.765], [4.798, 4.054, 2.062], [7.456, 2.395, 6.584], [9.812, 5.272, 4.508], [7.971, 7.163, 8.543], [5.298, 1.46, 5.748], [5.464, 6.395, 4.096], [1.007, 3.99, 4.446], [4.902, 8.748, 0.122], [4.712, 9.773, 4.885], [7.305, 11.118, 4.812], [9.382, 8.222, 4.931], [7.821, 6.151, 5.956], [5.731, 6.254, 1.118], [3.003, 7.955, 1.239], [0.512, 7.546, 0.344], [9.769, 4.626, 0.124], [0.125, 1.772, 4.881], [8.618, 2.322, 4.333], [0.763, 6.939, 4.721], [2.598, 5.869, 11.097], [5.929, 2.401, 0.191], [2.464, 0.706, 0.29], [7.599, 4.034, 1.653], [1.302, 9.9, 0.994], [5.017, 7.099, 9.415], [8.929, 4.369, 8.565], [1.785, 0.874, 3.047], [0.608, 9.527, 7.143], [10.349, 10.987, 1.517], [0.38, 3.829, 9.179], [4.124, 10.733, 2.087], [9.033, 6.263, 2.319], [6.0, 1.496, 2.918], [2.689, 0.47, 5.39], [7.105, 10.91, 0.85], [7.303, 1.437, 8.831], [6.789, 8.431, 5.967], [2.145, 9.206, 3.886], [10.286, 8.567, 2.491], [10.08, 3.557, 6.638], [10.479, 6.219, 9.277], [4.668, 4.794, 10.446], [10.428, 9.885, 10.004], [2.69, 2.663, 9.627], [5.99, 3.805, 4.552], [1.066, 5.18, 7.32], [5.33, 6.219, 6.99], [5.503, 3.462, 8.11], [3.421, 3.034, 4.078], [3.14, 5.472, 5.127], [4.102, 0.948, 8.165], [6.176, 10.701, 7.377], [9.07, 9.452, 7.561], [9.535, 2.056, 9.828], [9.83, 0.919, 7.365]], "Ta": [[10.215, 7.016, 3.683], [5.669, 0.761, 1.126], [8.807, 2.402, 8.013], [2.02, 2.193, 4.994], [2.784, 0.735, 9.475], [4.447, 4.709, 3.813], [6.012, 4.258, 0.641], [4.353, 6.834, 0.052], [10.586, 9.014, 0.63], [2.189, 3.907, 8.281], [5.812, 1.593, 7.601], [10.692, 10.508, 8.203], [0.888, 0.707, 1.401], [10.181, 3.426, 4.637], [3.259, 10.545, 3.898], [3.312, 9.797, 0.404], [8.794, 6.258, 9.996], [5.449, 5.291, 8.697], [8.748, 7.721, 6.739], [6.73, 2.035, 4.575]]}}, "run_times": ["melt and quench on the learned potential PET-MAD-S 1.6 (with VASP's single points, to correct its pressure), 6 runs (97 to 98 atoms): 8,756 to 29,321 s each on 4 vCPUs (AMD EPYC).", "r²SCAN+rVV10 relaxation in VASP, 6 runs (97 to 98 atoms): 727 to 3,595 s each on 16 vCPUs (AMD EPYC, Intel Xeon).", "r²SCAN response to a field in VASP, 4 runs (97 to 98 atoms): 1,197 to 3,396 s each on 16 vCPUs (AMD EPYC, Intel Xeon).", "r²SCAN+rVV10 force constants in VASP, 4 runs (97 to 98 atoms): 986 to 1,410 s each on 16 vCPUs (AMD EPYC, Intel Xeon).", "r²SCAN+rVV10 elastic constants in VASP, 6 runs (97 to 98 atoms): 1,627 to 2,640 s each on 16 vCPUs (AMD EPYC, Intel Xeon).", "HSE06 levels in VASP, 4 runs (97 to 98 atoms): 309 to 642 s each on 16 vCPUs (AMD EPYC, Intel Xeon).", "r²SCAN optical spectrum in VASP, 4 runs (97 to 98 atoms): 525 to 1,104 s each on 16 vCPUs (AMD EPYC, Intel Xeon)."]}